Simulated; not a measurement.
{"formula": "LiVO2F2", "space_group": "P2_1/c", "property": "Bader charges", "method": {"name": "r²SCAN, with Bader's analysis of the density", "program": "our DFT code", "known_error": "In our tests on over 100 crystals, our DFT code's and VASP's mean charges of an element differed by 0.01 e in the median, and by about 0.3 e at most, in perchlorates, where our DFT code's match a calculation with all the electrons."}, "notes": ["Sites are numbered by element in the order of the structure's list, and are given only where an element's atoms differ by 0.05 e or more.", "A Bader charge is not an oxidation state: in a salt it's usually smaller, and in an alloy it also counts how the atoms share the space.", "Our own script averages the atoms' charges, and gives any maximum of the density on a bond between two like atoms of a non-metal or metalloid to those atoms.", "The remaining notes are on the crystal's structure and ground state.", "In a chromate or an alkali metal's vanadate, the gap in r²SCAN can be too wide, as four were by 15 to 23% in our tests."], "caution": "The crystal's structure or ground state is in some doubt; see the notes after the results.", "structure": {"cell": {"a": 7.137, "b": 4.797, "c": 7.446, "beta": 103.97}, "sites": [["Li", "4e", 0.1476, 0.2541, 0.3416], ["V", "4e", 0.338, 0.7311, 0.1556], ["O", "4e", 0.3166, 0.606, 0.951], ["O", "4e", 0.4512, 0.0728, 0.8009], ["F", "4e", 0.1011, 0.5871, 0.1969], ["F", "4e", 0.1906, 0.0538, 0.0965]], "relaxed_in": "r²SCAN", "starting_structure": "a calculated one from the Materials Project"}, "values": {"mean_charges_e": {"Li": 0.92, "V": 2.39, "O": -0.92, "F": -0.74}, "charges_of_unlike_sites_e": {"O1": -0.86, "O2": -0.98}, "mean_basin_volumes_Å3": {"Li": 3.1, "V": 6.4, "O": 12.9, "F": 13.3}}, "ground_state": {"method": "r²SCAN", "program": "our DFT code", "energy_above_hull_meV_per_atom": 12, "magnetic_order": "none"}, "notes_on_the_results": {"notes": ["The remaining notes are on the crystal's structure and ground state.", "The crystal lies 12 meV per atom above another structure of this formula, one from our own calculations in space group Pc."]}, "run_times": {"this_property": ["Our DFT code, r²SCAN single point with Bader charges (24 atoms, 150 k-points): 11 s on 16 vCPUs (Intel Xeon)."]}}